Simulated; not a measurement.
{"formula": "AgZnAsO4", "space_group": "I-4", "property": "Seebeck coefficient against doping and temperature", "of": {"carriers": "holes"}, "method": {"name": "Boltzmann equation at a constant relaxation time, on r²SCAN's bands with spin–orbit coupling", "program": "The DFT code and BoltzTraP2 26.3.1", "known_error": "In our only tests with gaps over 1 eV in r²SCAN, on three oxides and TiCoSb, whose gaps reach 2.2 eV, it fell short of all 14 measured coefficients, typically by a third."}, "notes": ["BoltzTraP2 interpolated the bands from 217 k-points that symmetry leaves distinct, and misses further points near the edges by about 1 meV.", "Each mass is that of one parabolic band with as many holes and the same conductivity or Seebeck coefficient.", "The values without an axis are for grains of all orientations side by side.", "While one sign of carrier conducts, the coefficient depends on how the relaxation time changes with energy, and not on its length. The second set of values has scattering in proportion to the density of states, which in doped crystals missed measurements by more, nearly always falling short, and sometimes had the wrong sign.", "Doping only moves the Fermi level in the static crystal's bands, which is crude at 10²¹ per cm³. Phonon drag and polarons are left out, and whether the crystal can be so doped or so heated isn't calculated.", "The remaining notes are on the crystal's structure and ground state.", "r²SCAN puts Cu's and Ag's filled d levels too high, so such a compound's gap is typically 0.8 to 1.5 eV too narrow, and can close."], "caution": "Some of these results are doubtful; see the notes after them.", "structure": {"cell": {"a": 5.048, "c": 8.002}, "sites": [["Ag", "2a", 0, 0, 0], ["Zn", "2c", 0, 0.5, 0.25], ["As", "2b", 0, 0, 0.5], ["O", "8g", 0.1661, 0.2216, 0.3805]], "relaxed_in": "r²SCAN", "starting_structure": "a calculated one from the Alexandria database"}, "values": {"net_doping_per_cm3": [1e+18, 1e+19, 1e+20, 1e+21], "seebeck_coefficient_microvolt_per_K": {"300 K": [741, 543, 346, 158], "600 K": [806, 607, 409, 211], "900 K": [821, 632, 433, 233]}, "seebeck_coefficient_with_scattering_by_density_of_states_microvolt_per_K": {"300 K": [681, 483, 290, 130], "600 K": [775, 577, 380, 189], "900 K": [339, 608, 416, 219]}, "seebeck_coefficient_by_axis_microvolt_per_K": {"a": {"300 K": [742, 544, 347, 158], "600 K": [806, 607, 409, 211], "900 K": [823, 631, 433, 233]}, "c": {"300 K": [719, 521, 326, 150], "600 K": [807, 609, 411, 218], "900 K": [756, 637, 439, 240]}}, "conductivity_over_relaxation_time_1e18_per_ohm_m_s": {"300 K": [0.011, 0.11, 1.1, 11], "600 K": [0.0097, 0.097, 0.97, 9.3], "900 K": [0.0084, 0.083, 0.83, 8.0]}, "conductivity_over_relaxation_time_by_axis_1e18_per_ohm_m_s": {"a": {"300 K": [0.016, 0.16, 1.6, 15], "600 K": [0.014, 0.14, 1.4, 14], "900 K": [0.012, 0.12, 1.2, 12]}, "c": {"300 K": [0.0013, 0.013, 0.13, 1.1], "600 K": [0.001, 0.01, 0.1, 0.98], "900 K": [0.00095, 0.0091, 0.09, 0.87]}}, "undoped_seebeck_coefficient_microvolt_per_K": {"900 K": -624}, "undoped_seebeck_coefficient_with_scattering_by_density_of_states_microvolt_per_K": {"900 K": -774}, "undoped_seebeck_coefficient_by_axis_microvolt_per_K": {"a": {"900 K": -550}, "c": {"900 K": -802}}, "undoped_conductivity_over_relaxation_time_1e18_per_ohm_m_s": {"900 K": 0.0019}, "undoped_conductivity_over_relaxation_time_by_axis_1e18_per_ohm_m_s": {"a": {"900 K": 0.002}, "c": {"900 K": 0.0016}}, "undoped_carriers_of_each_sign_per_cm3": {"900 K": 2.3e+16}, "fermi_level_below_the_valence_band_top_eV": {"300 K": [-0.16, -0.1, -0.03, 0.04], "600 K": [-0.37, -0.25, -0.13, 0.0], "900 K": [-0.6, -0.42, -0.24, -0.05]}, "conductivity_mass_in_electron_masses": {"300 K": [2.5, 2.5, 2.5, 2.6], "600 K": [2.9, 2.9, 2.9, 3.0], "900 K": [3.4, 3.4, 3.4, 3.5]}, "seebeck_mass_in_electron_masses": {"300 K": [6.8, 6.8, 6.8, 6.6], "600 K": [5.6, 5.6, 5.6, 5.3], "900 K": [4.5, 4.5, 4.5, 4.2]}, "highest_power_factor_over_relaxation_time_1e10_W_per_m_K2_s": {"300 K": 27, "600 K": 42, "900 K": 43}, "doping_at_that_power_factor_per_cm3": {"300 K": 1e+21, "600 K": 1e+21, "900 K": 1e+21}, "seebeck_coefficient_at_that_power_factor_microvolt_per_K": {"300 K": 161, "600 K": 211, "900 K": 233}, "gap_of_these_bands_eV": 1.44}, "ground_state": {"method": "r²SCAN", "program": "dft", "energy_above_hull_meV_per_atom": 19, "magnetic_order": "none"}, "notes_on_the_results": {"notes": ["The bands have a gap of 1.44 eV, against a gap of 1.50 eV without spin–orbit coupling.", "Within 0.3 eV of their top, the valence bands have maxima at a point near k = (0.02, 0.58, 0) (4 valleys, in one spin–orbit branch) and at the zone-boundary point k = (0.5, 0, 0.5) (2 valleys, in one spin–orbit branch, 0.03 eV lower). Here k is in the reciprocal axes of the conventional cell. Valleys with a barrier of under 15 meV between them count as one. Where the coupling parts the spins, a valley that is named for a point may lie beside it.", "At 900 K and light doping, the undoped crystal's own electrons and holes shrink the second set's values, which then hang on the gap.", "The undoped values hang on the gap, and the coefficient above all on the assumption that electrons and holes have the same relaxation time. At 900 K they hold only for a perfect crystal, since a real one's defects can outnumber so few carriers. At 900 K the coefficient can be tens of μV/K off, since the sums count no state over 18 kT from the Fermi level. At 300 and 600 K the gap is too wide for the sums to give them.", "The highest power factor is sought among the dopings of 10¹⁷ to 10²¹ per cm³ that give the coefficient the carriers' own sign, and leave the Fermi level within 0.5 eV of the gap. At 600 and 900 K it is still rising at one of those limits."]}, "run_times": {"this_property": ["r²SCAN+SOC single point with band energies, 2 runs (7 atoms, 5×5×5 k-mesh): 14 s (bands at 67 k-points) and 22 s (bands at 166 k-points) on 16 vCPUs (Intel Xeon).", "r²SCAN+SOC single point with band energies (7 atoms, 5×5×5 k-mesh, bands at 24 k-points): 35 s on 4 vCPUs (Intel Xeon).", "BoltzTraP2, band interpolation and Boltzmann transport (7 atoms, 10 bands, 217 irreducible k-points): 12 s on 4 vCPUs (AMD EPYC).", "BoltzTraP2, band interpolation and search for valleys (7 atoms, 10 bands, 217 irreducible k-points): 3 s on 4 vCPUs (AMD EPYC).", "Together these used 13 vCPU-minutes."]}}